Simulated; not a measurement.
{"formula": "Na4Al3Ge3O12Br", "space_group": "P-43n", "property": "infrared spectrum", "method": {"name": "r²SCAN, from the harmonic vibrations at Γ and the Born charges", "program": "dft", "known_error": "In our tests of r²SCAN on 200 measured infrared and Raman lines of 41 crystals, half of the frequencies were within 1.6% and nine in ten within 7%, soft ones worst, but no intensity was compared with a measurement."}, "notes": ["By symmetry, the optical modes are 4A1 + 10E, seen in Raman spectra alone; 18T2, seen in both Raman and infrared spectra; and 6A2 + 17T1, seen in neither.", "Only a few kinds of bond are examined in naming a mode's motion, so it may also stretch others.", "The lines are at their harmonic, transverse frequencies. Stability away from Γ wasn't calculated. Intensities are areas, averaged over directions and for a mole of the formula as it's written. A relative one has the largest as 100, and is null where symmetry forbids the line. Only the main shares of the kinetic energy are given.", "The remaining notes are on the crystal's structure and ground state.", "The gap in r²SCAN is typically 20 to 30% too narrow, by our tests."], "structure": {"cell": {"a": 9.091}, "sites": [["Na", "8e", 0.1807, 0.1807, 0.1807], ["Al", "6c", 0.25, 0.5, 0], ["Ge", "6d", 0.25, 0, 0.5], ["O", "24i", 0.0704, 0.3559, 0.6447], ["Br", "2a", 0, 0, 0]], "relaxed_in": "r²SCAN", "starting_structure": "a measured one from the Crystallography Open Database"}, "values": {"infrared_active_lines": 18, "strongest_line_cm-1": 849, "its_intensity_km_per_mol": 6702, "total_intensity_km_per_mol": 11140, "highest_polar_longitudinal_frequency_cm-1": 932, "lines": [{"frequency_cm-1": 55, "symmetry": "T1", "relative_intensity": null, "raman_active": false, "kinetic_energy": "Br 80%, Na 16%"}, {"frequency_cm-1": 69, "symmetry": "T2", "relative_intensity": 0, "raman_active": true, "kinetic_energy": "Br 75%"}, {"frequency_cm-1": 84, "symmetry": "T1", "relative_intensity": null, "raman_active": false, "kinetic_energy": "O 39%, Ge 30%, Na 24%"}, {"frequency_cm-1": 99, "symmetry": "T2", "relative_intensity": 0, "raman_active": true, "kinetic_energy": "O 48%, Ge 40%"}, {"frequency_cm-1": 104, "symmetry": "T2", "relative_intensity": 1, "raman_active": true, "kinetic_energy": "O 62%"}, {"frequency_cm-1": 106, "symmetry": "T1", "relative_intensity": null, "raman_active": false, "kinetic_energy": "O 53%, Na 26%"}, {"frequency_cm-1": 127, "symmetry": "E", "relative_intensity": null, "raman_active": true, "kinetic_energy": "O 39%, Na 27%, Ge 26%"}, {"frequency_cm-1": 143, "symmetry": "T2", "relative_intensity": 0, "raman_active": true, "kinetic_energy": "Na 46%, Ge 27%, O 18%"}, {"frequency_cm-1": 147, "symmetry": "A2", "relative_intensity": null, "raman_active": false, "kinetic_energy": "Ge 65%, Al 18%, O 16%"}, {"frequency_cm-1": 155, "symmetry": "T1", "relative_intensity": null, "raman_active": false, "kinetic_energy": "Na 40%, O 25%, Ge 18%"}, {"frequency_cm-1": 170, "symmetry": "A1", "relative_intensity": null, "raman_active": true, "kinetic_energy": "Na 82%, O 18%"}, {"frequency_cm-1": 175, "symmetry": "T1", "relative_intensity": null, "raman_active": false, "kinetic_energy": "Na 50%, O 38%"}, {"frequency_cm-1": 175, "symmetry": "T2", "relative_intensity": 0, "raman_active": true, "kinetic_energy": "Na 85%"}, {"frequency_cm-1": 176, "symmetry": "T1", "relative_intensity": null, "raman_active": false, "kinetic_energy": "Na 47%, O 36%"}, {"frequency_cm-1": 181, "symmetry": "E", "relative_intensity": null, "raman_active": true, "kinetic_energy": "Na 97%"}, {"frequency_cm-1": 194, "symmetry": "T2", "relative_intensity": 4, "raman_active": true, "kinetic_energy": "Na 60%, Ge 21%, O 18%"}, {"frequency_cm-1": 197, "symmetry": "A2", "relative_intensity": null, "raman_active": false, "kinetic_energy": "Na 91%"}, {"frequency_cm-1": 208, "symmetry": "T1", "relative_intensity": null, "raman_active": false, "kinetic_energy": "Na 40%, O 31%, Ge 20%"}, {"frequency_cm-1": 214, "symmetry": "T2", "relative_intensity": 3, "raman_active": true, "kinetic_energy": "Na 48%, O 26%"}, {"frequency_cm-1": 221, "symmetry": "E", "relative_intensity": null, "raman_active": true, "kinetic_energy": "Na 63%, Ge 19%, O 18%"}, {"frequency_cm-1": 227, "symmetry": "T1", "relative_intensity": null, "raman_active": false, "kinetic_energy": "O 75%"}, {"frequency_cm-1": 248, "symmetry": "E", "relative_intensity": null, "raman_active": true, "kinetic_energy": "O 76%"}, {"frequency_cm-1": 251, "symmetry": "A1", "relative_intensity": null, "raman_active": true, "kinetic_energy": "O 83%, Na 17%"}, {"frequency_cm-1": 252, "symmetry": "T1", "relative_intensity": null, "raman_active": false, "kinetic_energy": "O 63%, Na 23%"}, {"frequency_cm-1": 264, "symmetry": "T2", "relative_intensity": 2, "raman_active": true, "kinetic_energy": "O 84%"}, {"frequency_cm-1": 289, "symmetry": "T2", "relative_intensity": 4, "raman_active": true, "kinetic_energy": "O 66%, Ge 28%"}, {"frequency_cm-1": 311, "symmetry": "T1", "relative_intensity": null, "raman_active": false, "kinetic_energy": "O 49%, Ge 20%, Na 18%"}, {"frequency_cm-1": 313, "symmetry": "A2", "relative_intensity": null, "raman_active": false, "kinetic_energy": "O 76%"}, {"frequency_cm-1": 328, "symmetry": "E", "relative_intensity": null, "raman_active": true, "kinetic_energy": "O 69%, Ge 21%"}, {"frequency_cm-1": 348, "symmetry": "T2", "relative_intensity": 16, "raman_active": true, "kinetic_energy": "O 55%, Al 23%, Ge 20%"}, {"frequency_cm-1": 349, "symmetry": "T1", "relative_intensity": null, "raman_active": false, "kinetic_energy": "O 60%, Al 25%"}, {"frequency_cm-1": 356, "symmetry": "T2", "relative_intensity": 0, "raman_active": true, "kinetic_energy": "O 58%, Al 24%"}, {"frequency_cm-1": 381, "symmetry": "T2", "relative_intensity": 7, "raman_active": true, "kinetic_energy": "O 52%, Al 39%"}, {"frequency_cm-1": 425, "symmetry": "E", "relative_intensity": null, "raman_active": true, "kinetic_energy": "O 75%, Al 16%"}, {"frequency_cm-1": 449, "symmetry": "A2", "relative_intensity": null, "raman_active": false, "kinetic_energy": "O 77%"}, {"frequency_cm-1": 456, "symmetry": "A1", "relative_intensity": null, "raman_active": true, "kinetic_energy": "O 99%"}, {"frequency_cm-1": 471, "symmetry": "E", "relative_intensity": null, "raman_active": true, "kinetic_energy": "O 92%"}, {"frequency_cm-1": 489, "symmetry": "T1", "relative_intensity": null, "raman_active": false, "kinetic_energy": "O 75%, Ge 22%"}, {"frequency_cm-1": 543, "symmetry": "E", "relative_intensity": null, "raman_active": true, "kinetic_energy": "O 53%, Al 38%"}, {"frequency_cm-1": 571, "symmetry": "T1", "relative_intensity": null, "raman_active": false, "kinetic_energy": "O 53%, Al 44%"}, {"frequency_cm-1": 580, "symmetry": "T2", "relative_intensity": 0, "raman_active": true, "kinetic_energy": "O 43%, Al 36%, Ge 21%"}, {"frequency_cm-1": 599, "symmetry": "A2", "relative_intensity": null, "raman_active": false, "kinetic_energy": "O 42%, Al 40%, Ge 18%"}, {"frequency_cm-1": 611, "symmetry": "T2", "relative_intensity": 17, "raman_active": true, "kinetic_energy": "Al 44%, O 41%, Ge 15%"}, {"frequency_cm-1": 634, "symmetry": "T2", "relative_intensity": 9, "raman_active": true, "kinetic_energy": "O 43%, Al 40%, Ge 17%"}, {"frequency_cm-1": 636, "symmetry": "T1", "relative_intensity": null, "raman_active": false, "kinetic_energy": "O 45%, Al 38%, Ge 16%"}, {"frequency_cm-1": 827, "symmetry": "A2", "relative_intensity": null, "raman_active": false, "kinetic_energy": "O 81%", "motion": "stretches Ge–O and Al–O"}, {"frequency_cm-1": 847, "symmetry": "T2", "relative_intensity": 0, "raman_active": true, "kinetic_energy": "O 82%", "motion": "stretches Al–O and Ge–O"}, {"frequency_cm-1": 849, "symmetry": "T2", "relative_intensity": 100, "raman_active": true, "kinetic_energy": "O 82%", "motion": "stretches Al–O and Ge–O"}, {"frequency_cm-1": 863, "symmetry": "T1", "relative_intensity": null, "raman_active": false, "kinetic_energy": "O 82%", "motion": "stretches Al–O and Ge–O"}, {"frequency_cm-1": 863, "symmetry": "T2", "relative_intensity": 0, "raman_active": true, "kinetic_energy": "O 82%", "motion": "stretches Al–O and Ge–O"}, {"frequency_cm-1": 906, "symmetry": "A1", "relative_intensity": null, "raman_active": true, "kinetic_energy": "O 100%", "motion": "stretches Ge–O and Al–O"}, {"frequency_cm-1": 907, "symmetry": "E", "relative_intensity": null, "raman_active": true, "kinetic_energy": "O 91%", "motion": "stretches Ge–O"}, {"frequency_cm-1": 918, "symmetry": "T1", "relative_intensity": null, "raman_active": false, "kinetic_energy": "O 90%", "motion": "stretches Ge–O"}, {"frequency_cm-1": 940, "symmetry": "E", "relative_intensity": null, "raman_active": true, "kinetic_energy": "O 84%, Al 16%", "motion": "stretches Al–O and Ge–O"}, {"frequency_cm-1": 955, "symmetry": "T1", "relative_intensity": null, "raman_active": false, "kinetic_energy": "O 82%, Al 17%", "motion": "stretches Al–O and Ge–O"}]}, "ground_state": {"method": "r²SCAN", "program": "dft", "energy_above_hull_meV_per_atom": 0, "magnetic_order": "none"}, "notes_on_the_results": {"notes": ["The Born charges, as means over directions and each element's atoms, are 1.04 for Na, 2.64 for Al, 3.06 for Ge, −1.69 for O and −0.98 for Br. A line's dipole needn't follow from the mean Born charges, since their principal values run from −2.57 to −1.18 for O. A flat surface's strongest phonon polariton, at which the permittivity is −1, lies at 906 cm⁻¹."]}, "run_times": {"this_property": ["r²SCAN DFPT Γ-point phonons, permittivity and Born charges with their ground state (46 atoms, 3×3×3 k-mesh, further k-points of its own for the field's response): 4.3 min on 16 vCPUs (Intel Xeon)."]}}